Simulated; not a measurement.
{"formula": "CaY3S4", "space_group": "I4/mmm", "property": "orbital make-up of the electronic states", "method": {"name": "r²SCAN, with Löwdin's projections of the states", "program": "our DFT code", "known_error": "In our tests on 61 crystals, our DFT code and VASP agreed within 0.05 eV on a centre and 1 point on a share nine times in ten, but another choice of orbitals often changes a share by 10 to 60% of itself, and typically moves a centre by 0.1 eV, or by 0.3 for an early metal's d and 0.7 for a metal's p."}, "notes": ["Our DFT code projects the states on free atoms' orbitals, made orthogonal by Löwdin's method, and our own script averages over energy, so counts and shares are approximate.", "A shell's centre is the mean energy of the middle 80% of its filled states, over all its element's atoms, and its marks are the means around their 10% and 90% points. Its count includes its share of the bonds, so a formally empty shell has one too.", "Energies are from the Fermi level, and states are counted down to −17 eV. A shell may have gaps between its marks, so its centre is a mean and needn't be a level. Weight in a distant band can pull a mark far out, and the centre too.", "Densities of states are of both spins, and are converged to about 5%, except beside narrow peaks and in dips. Those at the Fermi level are averaged over about 0.1 eV, so beside a steep edge they take in its tail.", "The rest of the states lies in shells that aren't named, such as most elements' outer s, or in no orbital, as between the atoms. Most metals' empty p shells aren't projected on, so their neighbours' counts and shares take in part of that weight.", "The empty d shell of Ca is projected on for the shares, and not for the counts.", "The d shells of Ca and Y are wide enough to take in part of the neighbours' states, so their weight in the filled states and at the Fermi level can be too high."], "structure": {"cell": {"a": 5.551, "c": 11.107}, "sites": [["Ca", "2a", 0, 0, 0], ["Y", "2b", 0, 0, 0.5], ["Y", "4d", 0, 0.5, 0.25], ["S", "4c", 0, 0.5, 0], ["S", "4e", 0, 0, 0.2491]], "relaxed_in": "r²SCAN", "starting_structure": "a calculated one from the Alexandria database"}, "values": {"filled_shells": {"Y 4d": {"electrons_per_atom": 2.2, "centre_eV": null, "lower_mark_eV": null, "upper_mark_eV": -0.3}, "S 3p": {"electrons_per_atom": 4.8, "centre_eV": -5.38, "lower_mark_eV": -6.5, "upper_mark_eV": -4.5}}, "states_at_the_fermi_level_per_eV_per_atom": 0.35, "mean_states_per_eV_per_atom_in_ranges_from_the_fermi_level": {"−1.5 to 0 eV": 0.23, "−0.3 to 0 eV": 0.33, "0 to 0.3 eV": 0.37, "0 to 1.5 eV": 0.54}, "shares_at_the_fermi_level_percent": {"Y 4d": 76, "S 3p": 8, "Ca 3d": 8, "the rest": 8}, "states_at_the_fermi_level_per_eV_per_atom_of_its_element": {"Ca 3d": 0.23, "Y 4d": 0.7, "S 3p": 0.058}}, "ground_state": {"method": "r²SCAN", "program": "our DFT code", "energy_above_hull_meV_per_atom": 12, "magnetic_order": "none"}, "notes_on_the_results": {"notes": ["Part of Y 4d lies far down, among the s bands, which pull its lower mark down to −11.7 eV, and can pull its centre too, which comes out at −4.20 eV, so neither is given as a value.", "Within 1.5 eV of the Fermi level the density of states, per eV and atom and averaged over about 0.1 eV, is highest (0.76) at the upper end of that range. Within 1.5 eV of the Fermi level it is lowest (0.11) at the lower end of that range."]}, "run_times": {"this_property": ["Our DFT code, r²SCAN single point with density of states, 2 runs (8 atoms, 7×7×7 k-mesh, 13×13×13 k-mesh for the density of states): 11 to 12 s each on 16 vCPUs (AMD EPYC).", "Of these, the runs added for the analysis of the shells (methods run: r²SCAN) used 3.2 vCPU-minutes.", "Of these, the runs added for the analysis of the Fermi level (methods run: r²SCAN) used 2.9 vCPU-minutes.", "A calculation may also rest on runs that weren't added for it."]}}